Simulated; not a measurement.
{"formula": "C18H24N2O4Pd", "space_group": "P-1", "property": "refractive index and optical absorption", "method": {"name": "r²SCAN+rVV10 by independent particles, moved to HSE06's gap, without excitons, local fields, phonons or spin–orbit coupling", "program": "dft", "known_error": "In our tests on three crystals of molecules or rare-gas atoms the refractive index was 6 to 9% too high, partly because their relaxed cells are denser than the measured ones."}, "notes": ["If this gap lies between the filled and the empty d levels of Pd, excitations within that shell can absorb light far below it.", "The onsets rest on HSE06's gap, which is too narrow in such crystals, and leave out excitons, which lower a real edge and so take back much of that error, or reverse it. In our two tests, that gap lay 0.3 and 0.4 eV above the measured edge of absorption.", "Coordinates of k are in the reciprocal axes of the conventional cell.", "The remaining notes are on the crystal's structure and ground state.", "In a crystal of molecules, the gap in r²SCAN+rVV10 was typically 35 to 45% narrower than by G₀W₀ in our tests."], "caution": "Some of these results are doubtful; see the notes after them.", "structure": {"cell": {"a": 8.266, "b": 8.211, "c": 8.378, "alpha": 90.2, "beta": 119.18, "gamma": 116.24}, "sites": [["N", "2i", 0.2658, 0.1273, 0.2713], ["H", "2i", -0.0009, 0.2538, 0.2485], ["H", "2i", 0.071, 0.9625, 0.6928], ["H", "2i", 0.0731, 0.2534, 0.4875], ["H", "2i", 0.13, 0.5815, 0.9274], ["H", "2i", 0.1665, 0.5416, 0.7407], ["H", "2i", 0.218, 0.7593, 0.4846], ["H", "2i", 0.2189, 0.6014, 0.2294], ["H", "2i", 0.3293, 0.8909, 0.1076], ["H", "2i", 0.3863, 0.6315, 0.9781], ["H", "2i", 0.3866, 0.0964, 0.0298], ["H", "2i", 0.434, 0.366, 0.6971], ["H", "2i", 0.3989, 0.9352, 0.7996], ["Pd", "1a", 0, 0, 0], ["C", "2i", 0.0528, 0.1873, 0.361], ["C", "2i", 0.1676, 0.3386, 0.8995], ["C", "2i", 0.2126, 0.5357, 0.886], ["C", "2i", 0.2606, 0.2072, 0.4088], ["C", "2i", 0.3625, 0.7641, 0.5113], ["C", "2i", 0.3641, 0.6784, 0.3698], ["C", "2i", 0.4453, 0.3056, 0.5903], ["C", "2i", 0.4428, 0.0426, 0.153], ["C", "2i", 0.4496, 0.1384, 0.309], ["O", "2i", 0.0521, 0.2608, 0.9697], ["O", "2i", 0.2419, 0.2652, 0.8468]], "relaxed_in": "r²SCAN+rVV10", "starting_structure": "a measured one from the Crystallography Open Database"}, "values": {"refractive_index_at_long_wavelengths": 1.72, "electronic_permittivity": 2.97, "refractive_index_at_589_nm": 1.76, "refractive_index_at_589_nm_by_polarisation": {"at 33° from b": 1.63, "at 48° from a": 1.81, "at 34° from c": 1.82}, "birefringence_at_long_wavelengths": 0.174, "birefringence_at_589_nm": 0.187, "abbe_number": 31, "onset_of_direct_absorption_at_1_per_μm_eV": 4.97, "onset_above_band_gap_eV": 0.78, "onset_of_direct_absorption_at_10_per_μm_eV": 5.1, "direct_absorption_at_589_nm_per_μm": 0, "efficiency_of_an_ideal_solar_cell_0.5_μm_thick_by_direct_absorption_percent": 0.0}, "ground_state": {"method": "r²SCAN+rVV10", "program": "dft", "energy_above_hull_meV_per_atom": 131, "magnetic_order": "none"}, "notes_on_the_results": {"notes": ["Every transition is moved up by 1.39 eV, which makes the least direct gap 4.25 eV, as in HSE06. The band gap in HSE06 is 4.19 eV, and without phonons nothing is absorbed between the two.", "The transition across r²SCAN+rVV10's least direct gap, at the zone-boundary point k = (0, 0, 0.5), is forbidden or nearly so: its Kane energy 2|p|²/m is under 0.01 eV. The first transition at that point whose mean Kane energy is 1 eV or more lies 1.90 eV higher.", "Direct absorption that is under 1 per μm, but can still matter in a thick piece, begins at the least direct gap of 4.25 eV.", "Some polarisation reaches 1 per μm at 4.40 eV, but from 4.53 to 4.95 eV none does, and only at 5.16 eV do they all. The first polarisation lies at 34° from a and the last at 8° from b, 81° apart. In between, the strongest absorption falls back to 0.00 per μm, at 4.90 eV.", "Up to 11 eV, the mean ε₂, smoothed by 0.1 eV, has 5 peaks, of which the lowest in energy and the most prominent are 4.7 at 6.1 eV, 5.2 at 6.7 eV, 1.9 at 8.4 eV and 1.9 at 10.6 eV.", "A weaker band lies below the main absorption, and the onset at 1 per μm may be either's.", "The remaining notes are on the crystal's structure and ground state.", "Its volume ends 7% smaller than in the measured structure from which it began. The calculation leaves out thermal and zero-point expansion."]}, "run_times": {"this_property": ["HSE06 single point with band energies (49 atoms, 3×3×3 k-mesh, bands at 8 k-points): 24 s on 32 vCPUs (AMD EPYC).", "r²SCAN+rVV10 single point with independent-particle optics (49 atoms, 48 k-points, 24-point k-mesh for the optics, 189 bands, k·p interpolation between the k-points): 35 s on 16 vCPUs (AMD EPYC).", "r²SCAN+rVV10 single point with independent-particle optics (49 atoms, 48 k-points, 1 k-point for the optics, 72 empty bands): 34 s on 16 vCPUs (AMD EPYC).", "Together these used 31 vCPU-minutes."]}}